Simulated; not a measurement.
{"formula": "Zr3Al3C5", "space_group": "P6_3/mmc", "property": "electric field gradients and quadrupole couplings", "method": {"name": "r²SCAN", "program": "dft", "known_error": "In our tests on 74 crystals, 83 quadrupole couplings of various elements lay typically 10% from the measured ones, and within 25% four times in five, though small ones can be far off."}, "notes": ["The gradients are for atoms at rest. Vzz is the tensor's principal value of largest size. A coupling is the size of eQVzz/h, for the isotope's tabulated quadrupole moment Q (Stone, IAEA, INDC(NDS)-0833, 2021). A site's number counts its element's sites in the structure's order."], "values": {"sites": {"Zr1": {"Vzz_1e21_V_per_m2": -0.25, "asymmetry": 0.0, "isotope": "91Zr", "quadrupole_coupling_size_MHz": 1.08, "highest_NQR_line_MHz": 0.323}, "Zr2": {"Vzz_1e21_V_per_m2": 0.52, "asymmetry": 0.0, "isotope": "91Zr", "quadrupole_coupling_size_MHz": 2.22, "highest_NQR_line_MHz": 0.666}, "Al1": {"Vzz_1e21_V_per_m2": 7.3, "asymmetry": 0.0, "Vzz_axis": "along c", "isotope": "27Al", "quadrupole_coupling_size_MHz": 25.9, "highest_NQR_line_MHz": 7.77}, "Al2": {"Vzz_1e21_V_per_m2": -0.49, "asymmetry": 0.0, "Vzz_axis": "along c (towards a neighbouring C)", "isotope": "27Al", "quadrupole_coupling_size_MHz": 1.73, "highest_NQR_line_MHz": 0.519}, "C1": {"Vzz_1e21_V_per_m2": 0.99, "asymmetry": 0.0}, "C2": {"Vzz_1e21_V_per_m2": -0.07, "asymmetry": 0.0}, "C3": {"Vzz_1e21_V_per_m2": 0.45, "asymmetry": 0.0}}}, "structure": {"cell": {"a": 3.348, "c": 27.636}, "sites": [["Zr", "2a", 0, 0, 0], ["Zr", "4f", "1/3", "2/3", 0.5955], ["Al", "2b", 0, 0, 0.25], ["Al", "4f", "1/3", "2/3", 0.1774], ["C", "2c", "1/3", "2/3", 0.25], ["C", "4e", 0, 0, 0.1525], ["C", "4f", "1/3", "2/3", 0.0502]], "relaxed_in": "r²SCAN", "starting_structure": "a calculated one from the Materials Project"}, "ground_state": {"method": "r²SCAN", "program": "dft", "energy_above_hull_meV_per_atom": 0, "magnetic_order": "none"}, "notes_on_the_results": {"notes": ["By Löwdin's projections, Al1's p orbital along the axis of Vzz holds 0.43 electrons, and the two across it 0.53 each on average; Al2's p orbital along the axis of Vzz holds 0.57 electrons, and the two across it 0.54 each on average. These counts move charge from anions to cations, so they compare only between sites with like neighbours, and to about 0.03 electron. So small an imbalance says little about the gradient.", "At Zr1, Zr2, C1, C2 and C3, a coarser mesh of k-points may change the gradient by up to a quarter, or by 0.04 × 10²¹ V/m² where it is small."]}, "run_times": {"this_property": ["r²SCAN single point with electric field gradients, 2 runs (22 atoms): 6 s (450 k-points) and 8 s (1,083 k-points) on 16 vCPUs (AMD EPYC).", "r²SCAN single point (22 atoms, 450 k-points): 10 s on 16 vCPUs (AMD EPYC).", "Together these used 6.4 vCPU-minutes."]}}